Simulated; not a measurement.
{"formula": "Sn3As4", "space_group": "P-43m", "property": "band gap", "method": {"name": "HSE06, without phonons or spin–orbit coupling, but for the values that name the coupling", "program": "dft", "known_error": "In our tests on 150 semiconductors to which it gave 1 to 4 eV, HSE06 missed the measured gap by 0.3 eV on average, and was up to about 1 eV too narrow in ionic ones."}, "notes": ["HSE06's band edges were sought on its k-mesh, at points where the ground state's bands lie at or near their edges, and where its own levels pointed to a narrower gap. So a place that symmetry doesn't fix is usually taken from those bands, and is only rough.", "The change that spin–orbit coupling makes to the gap is from HSE06 made self-consistent with it.", "Coordinates of k are in the reciprocal axes of the conventional cell."], "values": {"band_gap_eV": 1.09, "gap_type": "indirect", "valence_top_at": "near k = (0.2, 0.2, 0)", "conduction_bottom_at": "Γ", "least_direct_gap_eV": 1.2, "least_direct_gap_at": "Γ", "band_gap_with_spin_orbit_eV": 1.07, "least_direct_gap_with_spin_orbit_eV": 1.11}, "structure": {"cell": {"a": 5.777}, "sites": [["Sn", "3c", 0, 0.5, 0.5], ["As", "4e", 0.2141, 0.2141, 0.2141]], "relaxed_in": "r²SCAN+rVV10", "starting_structure": "a calculated one from the Materials Project"}, "ground_state": {"method": "r²SCAN+rVV10", "program": "dft", "energy_above_hull_meV_per_atom": 14, "band_gap_eV": 0.83, "band_gap_with_spin_orbit_eV": 0.81, "magnetic_order": "none"}, "run_times": {"this_property": ["HSE06 single point with band energies, 2 runs (7 atoms): 11 s (3×3×3 k-mesh, bands at 2 k-points) and 52 s (5×5×5 k-mesh, bands at 4 k-points) on 16 vCPUs (AMD EPYC).", "HSE06+SOC single point with band energies (7 atoms, 3×3×3 k-mesh, bands at 2 k-points): 87 s on 16 vCPUs (AMD EPYC).", "Together these used 40 vCPU-minutes."]}}